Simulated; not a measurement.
{"material": "amorphous SiO₂/largely crystalline HfO₂ with an oxide layer of 75% Y and 25% Ti", "family": "dipole layers between amorphous silica and largely crystalline hafnia", "design": {"dopant": "Ti", "codopant": "Y", "share": 75}, "added_cations_1e14_per_cm2": {"Ti": 1.81, "Y": 5.44}, "method": "Learned potentials made this structure. NEP89 quenched the two films, and PET-MAD relaxed them, and then, with every mass set to 25 u, melted the middle of the stack at 5000 K, held it at 3200 K for 4.5 ps, cooled it to 1400 K in 9 ps and then to 100 K, and relaxed it. r²SCAN at 500 eV (PAW, Γ point, dipole correction) then relaxed it for up to 12 steps, towards 0.12 eV/Å. Atoms tagged 0 stayed where the potentials put them, and those tagged 2 moved as one body. The undoped stacks' and crystalline oxides' values were calculated beforehand in the DFT code, with the same PAW files. A threshold shift is the vacuum step of a blank, which is the same stack with a layer of HfO₂, less this stack's.", "check_against_measurements": "This method missed its check: for six elements, differences between mean shifts were 0.32 V off, where 0.25 was allowed and predicting no change gives 0.44. That supports a large change's direction, and not its size. The other quantities are unchecked. Measured with Ti alone, in other stacks: about +0.25 V for 1 nm of its oxide (Maeng et al., Applied Physics Letters 96, 082905, 2010). Measured with Y alone, in other stacks: −0.14 V for 0.1 nm of its oxide, and −0.22 V for 0.7 nm (Zheng et al., IEEE Transactions on Electron Devices, 2022).", "limits": "There is no silicon channel, gate metal or fixed charge, and the layer was put at the interface by hand. The potentials have no explicit long-range electrostatics. PET-MAD's energies favour large dipoles more than r²SCAN's do, so it probably exaggerates differences between layers. The slab's free faces can set its gap. The melt's height is fixed by an assumed volume for each oxide, which the added thickness mostly repeats.", "note": "This is one small glass. Its step scatters from glass to glass by 0.6 to 1.2 V, depending on the layer, so only the mean of many is a prediction. A state's shares are as the DFT code divides it among the atoms, and another division would give other shares.", "zero_of_the_shifts": "The blank only adds HfO₂ to HfO₂, which should shift nothing, yet its vacuum step lies 0.26 ± 0.05 V from that of the stack with no layer, for an unknown cause. So the zero of these shifts is unsure by about that much, and those from the blank were mostly more negative than the measured ones. This layer's mean shift is negative from the blank and positive from the stack with no layer, so the calculation doesn't show which way it moves a threshold.", "threshold_shift_of_all_cells_V": {"mean": -0.217, "standard_error": 0.07, "cells": 128, "mean_from_the_stack_with_no_layer": 0.047}, "r2SCAN": {"vacuum_step_hafnia_less_silica_eV": -0.397, "slab_gap_eV": 3.288, "highest_filled_state_shares": {"O": 0.95, "Si": 0.0, "Hf": 0.05, "Y": 0.0, "Ti": 0.0}, "lowest_empty_state_shares": {"O": 0.23, "Si": 0.01, "Hf": 0.01, "Y": 0.03, "Ti": 0.72}, "threshold_shift_V": -1.263, "largest_force_left_eV_per_angstrom": 0.068, "dopants": {"Ti": {"effective_coordination_number": 4.06, "oxygen_bond_angstrom": 1.852, "share_of_its_oxygens_on_Si": 0.44, "share_of_its_oxygens_on_Hf": 0.33}, "Y": {"effective_coordination_number": 5.1, "oxygen_bond_angstrom": 2.273, "share_of_its_oxygens_on_Si": 0.33, "share_of_its_oxygens_on_Hf": 0.7}}, "Si_O_Si_bridges": 42, "oxygens_on_one_Si": 12, "O_O_bonds": 0}, "structure_from_the_learned_potentials": {"cell_angstrom": [10.5, 10.5, 29.0], "elements": "O O O O O O Si O O O O Si O Si O O O O O O Si Si O O O Si O O Si Si O O Si O O O Si Si O O O Si O Si O Si O O O O O Si Si Si O O Si Si O Si O Si O Si O O O Si O O O Si O Hf Hf O O Hf O Hf Hf O O Hf O O Hf O O O O O Hf Hf Hf O O O O O O Hf O Hf O O O Hf O Hf O Hf Hf Hf O O Hf O O O O O O Hf O O O O O O O O Hf O O O Hf Hf O O Hf Hf O O Y Y O O O O O Ti O O Ti O O O O O O Y Y Y Y", "tags": "011100101001001010101011100101000010110010110100011001110010010011011101122211221122222221111111222122221222111221111121211112221121122121222111111111111111111111111", "positions_angstrom": [[5.513, 0.102, 5.46], [9.381, 0.753, 9.725], [9.941, 7.324, 12.465], [6.096, 6.99, 10.344], [1.048, 9.253, 6.224], [4.401, 6.578, 8.348], [4.31, 3.685, 9.542], [0.268, 1.223, 5.419], [7.615, 2.418, 10.825], [9.171, 1.807, 7.405], [7.974, 6.078, 5.291], [6.292, 3.007, 11.541], [6.774, 4.021, 6.269], [9.333, 6.546, 8.033], [2.162, 6.93, 13.187], [2.059, 8.61, 8.537], [8.117, 0.198, 12.082], [5.366, 3.629, 8.351], [9.439, 6.839, 9.631], [2.837, 3.448, 8.911], [5.051, 7.701, 9.294], [8.251, 4.642, 6.07], [4.269, 5.076, 10.429], [7.024, 8.885, 13.642], [1.319, 9.266, 14.364], [6.03, 10.327, 8.474], [4.247, 4.987, 6.306], [6.668, 0.163, 9.919], [10.263, 1.562, 8.558], [2.211, 8.293, 10.104], [8.074, 7.434, 7.478], [4.642, 2.486, 6.052], [9.298, 1.867, 5.785], [9.106, 3.44, 5.348], [0.521, 0.678, 12.62], [2.879, 0.58, 5.959], [0.405, 0.102, 14.141], [10.294, 6.538, 11.022], [4.71, 0.629, 7.934], [7.489, 8.835, 5.364], [6.067, 2.457, 13.008], [4.408, 0.924, 6.344], [1.374, 6.96, 10.573], [1.876, 0.447, 11.741], [7.22, 0.104, 7.421], [5.463, 5.819, 11.278], [5.75, 8.758, 8.237], [9.016, 5.047, 7.459], [2.831, 7.26, 6.403], [1.878, 4.219, 11.224], [1.708, 9.527, 10.987], [1.318, 0.357, 6.34], [1.547, 7.996, 7.13], [1.688, 3.116, 10.076], [7.572, 6.542, 14.775], [9.866, 5.056, 11.438], [7.268, 7.373, 6.044], [4.265, 6.544, 6.726], [3.136, 7.059, 18.539], [5.257, 3.793, 6.738], [1.049, 0.831, 7.876], [6.649, 7.843, 14.89], [5.643, 7.14, 6.084], [7.098, 10.354, 5.809], [4.949, 2.696, 10.675], [3.848, 8.222, 10.29], [0.276, 7.023, 7.412], [8.009, 0.851, 10.601], [6.6, 4.676, 11.643], [0.295, 2.926, 9.274], [8.124, 0.929, 5.147], [7.901, 10.261, 13.623], [2.901, 4.3, 13.71], [0.427, 1.851, 23.422], [0.427, 7.106, 23.42], [5.68, 3.004, 23.844], [7.984, 3.843, 14.82], [6.11, 3.364, 18.366], [9.181, 8.255, 23.845], [9.178, 9.691, 22.317], [0.325, 4.199, 19.361], [4.597, 9.96, 17.727], [2.172, 8.253, 23.847], [7.427, 7.107, 23.426], [7.427, 0.602, 21.836], [3.926, 0.601, 21.834], [2.177, 4.44, 22.324], [5.678, 8.255, 23.853], [9.178, 5.813, 23.794], [5.804, 4.455, 20.157], [7.757, 2.504, 19.115], [4.354, 0.222, 15.102], [7.302, 0.774, 19.77], [1.372, 7.38, 17.674], [0.538, 0.234, 19.577], [9.09, 10.204, 20.083], [7.431, 3.328, 22.029], [3.927, 5.853, 21.839], [0.43, 5.844, 21.841], [0.364, 8.786, 18.664], [0.429, 3.318, 22.032], [3.927, 7.104, 23.425], [5.674, 0.564, 23.791], [2.176, 9.689, 22.315], [5.248, 1.796, 19.346], [0.427, 8.568, 22.022], [2.18, 5.811, 23.795], [5.679, 4.444, 22.32], [5.006, 3.636, 15.073], [3.868, 0.359, 19.41], [5.038, 7.666, 14.99], [5.677, 9.692, 22.321], [9.181, 4.442, 22.323], [7.469, 5.914, 19.719], [4.425, 4.616, 17.912], [10.297, 3.602, 17.358], [0.529, 7.282, 14.365], [5.671, 9.836, 20.166], [2.175, 3.0, 23.852], [10.126, 0.4, 17.526], [3.928, 3.327, 22.034], [0.287, 5.88, 18.159], [2.206, 4.607, 20.1], [3.979, 5.608, 19.63], [2.466, 3.11, 16.235], [9.176, 0.561, 23.789], [3.928, 8.575, 22.036], [0.427, 0.594, 21.837], [10.205, 5.512, 14.62], [7.357, 4.991, 17.916], [7.426, 5.854, 21.841], [0.5, 2.229, 19.359], [9.12, 9.105, 17.641], [9.178, 3.003, 23.849], [5.675, 5.813, 23.793], [5.637, 6.862, 19.791], [7.428, 1.858, 23.418], [0.954, 1.979, 17.082], [7.426, 8.575, 22.034], [2.176, 0.559, 23.788], [3.926, 1.854, 23.42], [5.93, 0.165, 16.329], [2.257, 9.889, 20.256], [9.116, 4.732, 20.209], [3.501, 5.005, 15.917], [5.952, 8.419, 18.464], [2.291, 0.926, 18.231], [10.03, 7.82, 16.293], [7.337, 10.27, 18.015], [2.045, 1.649, 10.695], [8.079, 7.603, 18.718], [2.834, 5.409, 12.364], [4.606, 6.272, 12.54], [7.002, 8.749, 16.239], [6.575, 2.782, 14.815], [3.095, 0.363, 12.8], [9.371, 10.09, 14.331], [6.26, 2.104, 16.666], [7.145, 0.788, 14.654], [2.06, 6.886, 15.819], [1.008, 1.252, 15.107], [8.612, 5.311, 13.153], [3.252, 2.095, 14.432], [3.519, 8.897, 13.999], [9.102, 5.297, 16.506]]}, "structure_after_r2SCAN": {"cell_angstrom": [10.5, 10.5, 29.0], "elements": "O O O O O O Si O O O O Si O Si O O O O O O Si Si O O O Si O O Si Si O O Si O O O Si Si O O O Si O Si O Si O O O O O Si Si Si O O Si Si O Si O Si O Si O O O Si O O O Si O Hf Hf O O Hf O Hf Hf O O Hf O O Hf O O O O O Hf Hf Hf O O O O O O Hf O Hf O O O Hf O Hf O Hf Hf Hf O O Hf O O O O O O Hf O O O O O O O O Hf O O O Hf Hf O O Hf Hf O O Y Y O O O O O Ti O O Ti O O O O O O Y Y Y Y", "tags": "011100101001001010101011100101000010110010110100011001110010010011011101122211221122222221111111222122221222111221111121211112221121122121222111111111111111111111111", "positions_angstrom": [[5.513, 0.102, 5.46], [9.415, 0.684, 9.673], [10.042, 7.198, 12.411], [6.157, 6.919, 10.268], [1.048, 9.253, 6.224], [4.401, 6.578, 8.348], [4.31, 3.642, 9.541], [0.268, 1.223, 5.419], [7.663, 2.349, 10.768], [9.171, 1.807, 7.405], [7.974, 6.078, 5.291], [6.323, 2.908, 11.482], [6.774, 4.021, 6.269], [9.333, 6.546, 8.033], [2.269, 6.774, 13.053], [2.059, 8.61, 8.537], [8.259, 0.088, 11.995], [5.366, 3.629, 8.351], [9.438, 6.843, 9.619], [2.837, 3.448, 8.911], [5.086, 7.68, 9.29], [8.251, 4.642, 6.07], [4.302, 5.022, 10.452], [7.207, 8.696, 13.471], [1.511, 9.091, 14.192], [6.03, 10.327, 8.474], [4.247, 4.987, 6.306], [6.682, 0.121, 9.917], [10.263, 1.562, 8.558], [2.24, 8.213, 10.079], [8.074, 7.434, 7.478], [4.642, 2.486, 6.052], [9.298, 1.867, 5.785], [9.106, 3.44, 5.348], [0.632, 0.605, 12.558], [2.879, 0.58, 5.959], [0.576, -0.078, 14.038], [10.346, 6.461, 10.954], [4.71, 0.629, 7.934], [7.489, 8.835, 5.364], [6.118, 2.284, 12.919], [4.408, 0.924, 6.344], [1.412, 6.865, 10.46], [1.955, 0.373, 11.645], [7.22, 0.104, 7.421], [5.55, 5.768, 11.244], [5.75, 8.758, 8.237], [9.016, 5.047, 7.459], [2.831, 7.26, 6.403], [1.923, 4.109, 11.24], [1.722, 9.421, 10.977], [1.318, 0.357, 6.34], [1.547, 7.996, 7.13], [1.697, 3.058, 10.059], [7.667, 6.323, 14.583], [9.922, 4.96, 11.285], [7.268, 7.373, 6.044], [4.265, 6.544, 6.726], [3.334, 6.758, 18.314], [5.257, 3.793, 6.738], [1.049, 0.831, 7.876], [6.804, 7.658, 14.715], [5.643, 7.14, 6.084], [7.098, 10.354, 5.809], [4.963, 2.623, 10.631], [3.882, 8.175, 10.296], [0.276, 7.023, 7.412], [8.056, 0.78, 10.557], [6.632, 4.571, 11.584], [0.288, 2.92, 9.274], [8.124, 0.929, 5.147], [8.079, 10.072, 13.51], [3.152, 4.155, 13.62], [0.614, 1.547, 23.224], [0.615, 6.802, 23.222], [5.868, 2.7, 23.646], [8.165, 3.607, 14.704], [6.303, 3.094, 18.2], [9.369, 7.952, 23.647], [9.366, 9.387, 22.118], [0.514, 3.961, 19.213], [4.766, 9.706, 17.548], [2.36, 7.95, 23.648], [7.614, 6.803, 23.227], [7.614, 0.298, 21.638], [4.114, 0.298, 21.636], [2.365, 4.136, 22.126], [5.865, 7.951, 23.655], [9.365, 5.509, 23.596], [5.995, 4.183, 19.977], [7.957, 2.232, 18.91], [4.524, 0.024, 14.899], [7.468, 0.518, 19.588], [1.548, 7.145, 17.535], [0.739, -0.015, 19.412], [9.271, 9.919, 19.851], [7.618, 3.024, 21.831], [4.115, 5.549, 21.64], [0.618, 5.54, 21.643], [0.559, 8.558, 18.5], [0.616, 3.015, 21.833], [4.114, 6.8, 23.227], [5.862, 0.26, 23.592], [2.364, 9.385, 22.117], [5.465, 1.522, 19.208], [0.615, 8.264, 21.824], [2.368, 5.507, 23.597], [5.866, 4.14, 22.121], [5.216, 3.491, 15.004], [4.066, 0.096, 19.259], [5.19, 7.58, 14.853], [5.864, 9.388, 22.123], [9.369, 4.138, 22.124], [7.651, 5.659, 19.542], [4.614, 4.326, 17.765], [10.506, 3.396, 17.206], [0.651, 7.115, 14.282], [5.856, 9.538, 19.971], [2.363, 2.697, 23.654], [10.332, 0.164, 17.349], [4.115, 3.023, 21.836], [0.463, 5.658, 18.037], [2.408, 4.325, 19.914], [4.173, 5.334, 19.457], [2.657, 2.9, 16.102], [9.364, 0.257, 23.591], [4.116, 8.271, 21.838], [0.614, 0.291, 21.639], [10.357, 5.318, 14.482], [7.527, 4.731, 17.739], [7.614, 5.55, 21.643], [0.682, 1.984, 19.178], [9.287, 8.902, 17.519], [9.365, 2.699, 23.651], [5.863, 5.509, 23.595], [5.821, 6.595, 19.59], [7.615, 1.554, 23.22], [1.149, 1.757, 16.962], [7.614, 8.272, 21.836], [2.364, 0.255, 23.589], [4.114, 1.55, 23.222], [6.08, -0.095, 16.152], [2.454, 9.599, 20.059], [9.282, 4.455, 20.019], [3.656, 4.81, 15.84], [6.122, 8.146, 18.253], [2.504, 0.716, 18.103], [10.194, 7.599, 16.153], [7.504, 10.031, 17.835], [2.061, 1.55, 10.564], [8.266, 7.336, 18.533], [2.982, 5.28, 12.302], [4.728, 6.292, 12.492], [7.212, 8.527, 16.064], [6.731, 2.58, 14.717], [3.229, 0.286, 12.628], [9.547, 9.876, 14.216], [6.382, 1.836, 16.516], [7.315, 0.591, 14.52], [2.183, 6.645, 15.674], [1.201, 1.045, 15.008], [8.75, 5.086, 13.066], [3.46, 1.92, 14.313], [3.708, 8.737, 13.733], [9.298, 5.07, 16.401]]}, "run_times": ["melt and quench of 2 cells with the learned potential PET-MAD, 64 runs (165 atoms): 2,120 to 9,281 s each on 4 vCPUs (AMD EPYC, Intel Xeon).", "r²SCAN relaxation, 128 runs (165 atoms): 113 to 1,138 s each on 16 vCPUs (AMD EPYC, Intel Xeon).", "HSE06 single point, 4 runs (165 atoms): 720 to 931 s each on 16 vCPUs (Intel Xeon)."]}